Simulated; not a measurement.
{"formula": "Ca4N2S", "space_group": "Cmcm", "property": "Seebeck coefficient against doping and temperature", "of": {"carriers": "holes"}, "method": {"name": "Boltzmann equation at a constant relaxation time, on r²SCAN's bands with spin–orbit coupling", "program": "The DFT code and BoltzTraP2 26.3.1", "known_error": "In our only tests with gaps over 1 eV in r²SCAN, on three oxides and TiCoSb, whose gaps reach 2.2 eV, it fell short of all 14 measured coefficients, typically by a third. Our checks add no k-points between the lines that a note describes, so a value can occasionally be off by several times what they show, above all where many bands cross near an edge, as in a supercell."}, "notes": ["Each mass is that of one parabolic band with as many holes and the same conductivity or Seebeck coefficient.", "While one sign of carrier conducts, the coefficient depends on how the relaxation time changes with energy, and not on its length. The second set of values has scattering in proportion to the density of states, which in doped crystals missed measurements by more, nearly always falling short, and sometimes had the wrong sign.", "The highest power factor is sought among the dopings of 10¹⁷ to 10²¹ per cm³ that give the coefficient the carriers' own sign, and leave the Fermi level within 0.5 eV of the gap.", "Doping only moves the Fermi level in the static crystal's bands, which is crude at 10²¹ per cm³. Phonon drag and polarons are left out, and whether the crystal can be so doped or so heated isn't calculated.", "The remaining notes are on the crystal's structure and ground state.", "The gap in r²SCAN is typically 20 to 30% too narrow, by our tests."], "caution": "Some of these results are doubtful; see the notes after them.", "structure": {"cell": {"a": 3.667, "b": 12.106, "c": 11.931}, "sites": [["Ca", "4a", 0, 0, 0], ["Ca", "4c", 0, 0.4439, 0.25], ["Ca", "8f", 0, 0.2642, 0.604], ["N", "8f", 0, 0.3639, 0.069], ["S", "4c", 0, 0.1111, 0.25]], "relaxed_in": "r²SCAN", "starting_structure": "a calculated one from the Alexandria database"}, "values": {"net_doping_per_cm3": [1e+18, 1e+19, 1e+20, 1e+21], "seebeck_coefficient_microvolt_per_K": {"300 K": [594, 397, 208, 65], "600 K": [688, 489, 294, 120], "900 K": [740, 547, 350, 166]}, "seebeck_coefficient_with_scattering_by_density_of_states_microvolt_per_K": {"300 K": [537, 340, 152, 28], "600 K": [625, 427, 232, 60], "900 K": [642, 482, 286, 99]}, "seebeck_coefficient_by_axis_microvolt_per_K": {"a": {"300 K": [597, 399, 210, 68], "600 K": [688, 490, 294, 115], "900 K": [736, 540, 343, 154]}, "b": {"300 K": [593, 396, 207, 64], "600 K": [702, 505, 311, 153], "900 K": [766, 582, 386, 208]}, "c": {"300 K": [570, 372, 179, null], "600 K": [655, 457, 262, null], "900 K": [734, 559, 365, null]}}, "conductivity_over_relaxation_time_1e18_per_ohm_m_s": {"300 K": [0.02, 0.2, 1.9, 15], "600 K": [0.016, 0.16, 1.5, 12], "900 K": [0.011, 0.11, 1.1, 9.2]}, "conductivity_over_relaxation_time_by_axis_1e18_per_ohm_m_s": {"a": {"300 K": [0.048, 0.48, 4.7, 38], "600 K": [0.038, 0.38, 3.8, 30], "900 K": [0.027, 0.27, 2.7, 22]}, "b": {"300 K": [0.0069, 0.069, 0.67, 5.1], "600 K": [0.0057, 0.057, 0.55, 4.7], "900 K": [0.0047, 0.046, 0.46, 4.1]}, "c": {"300 K": [0.0048, 0.047, 0.44, null], "600 K": [0.0029, 0.029, 0.27, null], "900 K": [0.002, 0.02, 0.19, null]}}, "undoped_seebeck_coefficient_microvolt_per_K": {"900 K": -385}, "undoped_seebeck_coefficient_with_scattering_by_density_of_states_microvolt_per_K": {"900 K": -725}, "undoped_seebeck_coefficient_by_axis_microvolt_per_K": {"a": {"900 K": -50}, "b": {"900 K": -665}, "c": {"900 K": -728}}, "undoped_conductivity_over_relaxation_time_1e18_per_ohm_m_s": {"900 K": 0.0013}, "undoped_conductivity_over_relaxation_time_by_axis_1e18_per_ohm_m_s": {"a": {"900 K": 0.0019}, "b": {"900 K": 0.0012}, "c": {"900 K": 0.00085}}, "undoped_carriers_of_each_sign_per_cm3": {"900 K": 3e+16}, "fermi_level_below_the_valence_band_top_eV": {"300 K": [-0.11, -0.05, 0.01, 0.14], "600 K": [-0.29, -0.17, -0.05, 0.11], "900 K": [-0.5, -0.32, -0.14, 0.06]}, "conductivity_mass_in_electron_masses": {"300 K": [1.4, 1.4, 1.5, 1.9], "600 K": [1.8, 1.8, 1.8, 2.3], "900 K": [2.5, 2.5, 2.5, 3.1]}, "seebeck_mass_in_electron_masses": {"300 K": [2.2, 2.2, 2.2, 2.2], "600 K": [2.2, 2.2, 2.3, 2.2], "900 K": [2.3, 2.3, 2.3, 2.4]}, "highest_power_factor_over_relaxation_time_1e10_W_per_m_K2_s": {"300 K": 9.3, "600 K": 19, "900 K": 25}, "doping_at_that_power_factor_per_cm3": {"300 K": 3e+20, "600 K": 5e+20, "900 K": 8e+20}, "seebeck_coefficient_at_that_power_factor_microvolt_per_K": {"300 K": 142, "600 K": 167, "900 K": 180}, "gap_of_these_bands_eV": 1.37}, "ground_state": {"method": "r²SCAN", "program": "dft", "energy_above_hull_meV_per_atom": 17, "magnetic_order": "none"}, "notes_on_the_results": {"notes": ["The bands have a gap of 1.37 eV, against a gap of 1.37 eV without spin–orbit coupling.", "Within 0.3 eV of their top, the valence bands have maxima at the zone-boundary point k = (0, 1, 0) (one valley), at the zone-boundary point k = (0, 1, 0.5) (one valley, 0.05 eV lower) and at the zone-boundary point k = (0, 1, 0) (one valley, shared by 2 bands, 0.26 eV lower). Here k is in the reciprocal axes of the conventional cell. Valleys with a barrier of under 15 meV between them count as one. Where two bands cross, the interpolation can make the crossing look like a valley.", "The sums count the calculated bands' states within 1.2 eV of the band edges, with BoltzTraP2's limit on the Fermi function's argument (fd._FD_XMAX) set to 60. For the second set, our script finds the mean squared velocity at each energy in bins of 0.005 meV, on up to eight randomly shifted k-meshes.", "BoltzTraP2 interpolated the bands from 216 k-points that symmetry leaves distinct, and misses further points near the edges by about 1 meV. The crystal's lattice planes lie up to 11.9 Å apart, so each k-point near a band edge was put on a line of 12 across the zone, at right angles to those planes. As a check, the sums were repeated with lines of half as many, and with a Fourier series that is smoother from one line to the next, each time with other random shifts. That changes the given tables of Seebeck coefficients and conductivities by 5% or less, with a coefficient's size taken as at least 86 μV/K and at most 500. Any that it changes by over 5%, or doesn't give, is null, as is an axis's coefficient wherever its conductivity is. So is any mass or power factor that rests on one, or itself changes by over 10%, or whose best doping isn't settled.", "At 900 K and light doping, the undoped crystal's own electrons and holes shrink the second set's values. Those values then hang on the gap.", "The undoped values hang on the gap, and the coefficient above all on the assumption that electrons and holes have the same relaxation time. At 900 K they hold only for a perfect crystal, since a real one's defects can outnumber so few carriers. At 300 and 600 K so few carriers cross the gap that they aren't given.", "The values without an axis are for grains of all orientations side by side. It can conduct under 5% as well along c as it does at best, so the coefficient there is of little use, and a few carriers of the other sign can set it."]}, "run_times": {"this_property": ["r²SCAN+SOC single point with band energies, 3 runs (14 atoms, 48 k-points): from 12 s (bands at 4 k-points) to 45 s (bands at 74 k-points) on 16 vCPUs (Intel Xeon), summing to 84 s.", "r²SCAN+SOC single point with band energies (14 atoms, 48 k-points, bands at 140 k-points): 35 s on 16 vCPUs (Intel Xeon).", "BoltzTraP2, band interpolation and Boltzmann transport, 3 runs (14 atoms, 13 bands): from 13 s (126 irreducible k-points) to 17 s (216 irreducible k-points) on 4 vCPUs (AMD EPYC), summing to 46 s.", "BoltzTraP2, band interpolation and search for valleys (14 atoms, 13 bands, 82 irreducible k-points): 3 s on 4 vCPUs (AMD EPYC).", "Together these used 35 vCPU-minutes."]}}